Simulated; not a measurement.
{"material": "amorphous SiO₂/largely crystalline HfO₂ with an oxide layer of 75% Lu and 25% Rb", "family": "dipole layers between amorphous silica and largely crystalline hafnia", "design": {"dopant": "Rb", "codopant": "Lu", "share": 75}, "added_cations_1e14_per_cm2": {"Lu": 5.44, "Rb": 1.81}, "method": "Learned potentials made this structure. NEP89 quenched the two films, and PET-MAD relaxed them, and then, with every mass set to 25 u, melted the middle of the stack at 5000 K, held it at 3200 K for 4.5 ps, cooled it to 1400 K in 9 ps and then to 100 K, and relaxed it. r²SCAN at 500 eV (PAW, Γ point, dipole correction) then relaxed it for up to 12 steps, towards 0.12 eV/Å. Atoms tagged 0 stayed where the potentials put them, and those tagged 2 moved as one body. The undoped stacks' and crystalline oxides' values were calculated beforehand in the DFT code, with the same PAW files. A threshold shift is the vacuum step of a blank, which is the same stack with a layer of HfO₂, less this stack's.", "check_against_measurements": "This method missed its check: for six elements, differences between mean shifts were 0.32 V off, where 0.25 was allowed and predicting no change gives 0.44. That supports a large change's direction, and not its size. The other quantities are unchecked. No measured shift was compared for Lu. No measured shift was compared for Rb.", "limits": "There is no silicon channel, gate metal or fixed charge, and the layer was put at the interface by hand. The potentials have no explicit long-range electrostatics. PET-MAD's energies favour large dipoles more than r²SCAN's do, so it probably exaggerates differences between layers. The slab's free faces can set its gap. The melt's height is fixed by an assumed volume for each oxide, which the added thickness mostly repeats.", "note": "This is one small glass. Its step scatters from glass to glass by 0.6 to 1.2 V, depending on the layer, so only the mean of many is a prediction. A state's shares are as the DFT code divides it among the atoms, and another division would give other shares.", "zero_of_the_shifts": "The blank only adds HfO₂ to HfO₂, which should shift nothing, yet its vacuum step lies 0.26 ± 0.05 V from that of the stack with no layer, for an unknown cause. So the zero of these shifts is unsure by about that much, and those from the blank were mostly more negative than the measured ones.", "threshold_shift_of_all_cells_V": {"mean": -0.663, "standard_error": 0.092, "cells": 127, "mean_from_the_stack_with_no_layer": -0.401}, "r2SCAN": {"vacuum_step_hafnia_less_silica_eV": -3.157, "slab_gap_eV": 2.771, "highest_filled_state_shares": {"O": 0.81, "Si": 0.01, "Hf": 0.0, "Lu": 0.17, "Rb": 0.01}, "lowest_empty_state_shares": {"O": 0.4, "Si": 0.0, "Hf": 0.6, "Lu": 0.0, "Rb": 0.0}, "threshold_shift_V": 2.409, "largest_force_left_eV_per_angstrom": 0.07, "dopants": {"Lu": {"effective_coordination_number": 5.04, "oxygen_bond_angstrom": 2.16, "share_of_its_oxygens_on_Si": 0.63, "share_of_its_oxygens_on_Hf": 0.44}, "Rb": {"effective_coordination_number": 6.12, "oxygen_bond_angstrom": 3.019, "share_of_its_oxygens_on_Si": 0.62, "share_of_its_oxygens_on_Hf": 0.38}}, "Si_O_Si_bridges": 40, "oxygens_on_one_Si": 16, "O_O_bonds": 0}, "structure_from_the_learned_potentials": {"cell_angstrom": [10.5, 10.5, 29.0], "elements": "O Si Si O Si Si O O O O O O O O Si Si O Si O O Si O Si O O O O O O O O O Si Si Si Si O Si O O O O O O O O O Si Si Si O O Si O Si Si Si O O Si O Si O O O O O O O O Si O O O O Hf O Hf Hf O O Hf O O Hf O O O O O O O O O Hf O O O O Hf Hf O Hf Hf Hf O O Hf O Hf O O Hf Hf Hf O Hf O Hf Hf O Hf O O O O O O O O O O O O Hf O O Hf O O Hf Hf O O O Lu O O O O Rb O Lu Lu O O O Lu Lu O Rb Lu", "tags": "001111010100100111101010100001111000001110011111100001000101111000001001212112212111211222221112121212211222212222211212111111122121111222211212111111111111111111", "positions_angstrom": [[3.792, 8.636, 7.584], [7.759, 6.128, 5.851], [9.683, 1.206, 9.385], [5.09, 9.91, 12.084], [10.357, 8.784, 8.774], [2.296, 9.035, 10.544], [2.529, 9.743, 5.655], [3.979, 5.212, 9.753], [0.84, 8.974, 7.458], [9.517, 7.42, 8.817], [9.82, 1.981, 7.987], [0.315, 0.647, 5.967], [0.888, 8.589, 9.989], [5.934, 2.507, 5.561], [5.158, 8.145, 8.325], [5.317, 0.598, 13.241], [5.047, 4.328, 12.221], [3.241, 0.89, 8.968], [2.902, 1.782, 10.286], [5.305, 6.587, 7.943], [8.792, 3.703, 10.789], [7.894, 6.068, 7.462], [5.103, 7.49, 15.152], [7.062, 10.428, 5.515], [5.929, 2.755, 9.997], [6.581, 5.103, 5.403], [7.075, 1.338, 7.713], [5.059, 8.904, 5.278], [7.426, 7.683, 5.442], [6.449, 0.217, 9.98], [2.992, 7.855, 11.354], [1.717, 2.002, 12.7], [5.988, 3.246, 11.555], [0.003, 4.905, 5.99], [1.467, 10.311, 6.74], [2.9, 5.617, 5.784], [6.392, 8.9, 7.583], [5.436, 4.038, 5.868], [4.613, 6.55, 16.369], [6.644, 7.289, 14.723], [5.817, 1.927, 12.534], [0.161, 3.307, 5.837], [8.515, 2.015, 5.664], [5.436, 8.331, 9.923], [2.009, 10.158, 11.736], [7.493, 3.839, 11.759], [0.452, 1.183, 10.374], [0.414, 9.148, 15.299], [6.089, 1.467, 9.013], [7.073, 1.446, 6.094], [10.377, 5.223, 7.589], [4.625, 1.343, 8.292], [3.629, 8.592, 5.948], [8.772, 4.89, 9.654], [6.535, 8.962, 5.944], [9.963, 1.967, 6.367], [4.356, 5.309, 8.208], [8.628, 2.17, 10.159], [9.2, 5.596, 5.269], [1.748, 1.259, 11.331], [3.262, 9.88, 9.58], [6.195, 9.41, 10.896], [9.435, 10.117, 9.026], [1.372, 5.433, 5.316], [4.016, 4.548, 5.197], [2.956, 5.472, 7.41], [5.168, 4.098, 7.484], [2.117, 0.875, 7.814], [10.069, 3.867, 11.688], [3.246, 7.139, 5.376], [9.157, 5.873, 8.442], [3.884, 0.458, 13.971], [4.336, 7.478, 23.803], [1.192, 6.178, 18.913], [0.839, 10.292, 23.758], [6.07, 0.085, 19.774], [4.386, 9.124, 20.12], [0.838, 3.672, 22.268], [4.339, 8.924, 22.281], [9.27, 4.007, 17.874], [6.09, 5.087, 21.786], [2.611, 4.838, 19.577], [9.306, 6.937, 18.826], [2.563, 8.832, 18.09], [4.338, 3.671, 22.27], [8.102, 1.703, 16.512], [6.527, 0.148, 14.28], [6.09, 10.337, 21.796], [0.838, 5.037, 23.743], [7.836, 10.291, 23.757], [7.84, 5.038, 23.743], [2.588, 5.086, 21.787], [7.86, 4.177, 20.062], [0.851, 9.446, 20.07], [2.778, 10.275, 19.608], [7.836, 2.234, 23.799], [6.558, 6.781, 18.621], [7.836, 7.478, 23.802], [4.639, 1.443, 16.337], [6.087, 6.334, 23.373], [7.861, 8.265, 18.138], [4.336, 2.232, 23.801], [0.838, 8.925, 22.283], [10.095, 1.884, 16.565], [7.789, 2.708, 18.486], [2.589, 2.557, 21.986], [9.588, 7.811, 21.991], [7.838, 8.925, 22.282], [9.587, 10.337, 21.801], [5.89, 5.158, 19.626], [6.087, 7.81, 21.99], [2.587, 10.338, 21.799], [9.587, 6.332, 23.373], [9.586, 1.09, 23.382], [2.588, 6.333, 23.373], [6.042, 9.395, 18.11], [9.773, 5.052, 19.467], [0.838, 2.234, 23.798], [9.474, 0.15, 19.768], [6.087, 1.086, 23.38], [9.573, 9.441, 18.219], [0.613, 8.044, 18.374], [4.784, 9.065, 15.829], [2.632, 1.008, 18.003], [0.825, 3.916, 20.157], [7.801, 1.321, 20.034], [6.06, 3.819, 18.125], [9.587, 2.558, 21.987], [4.342, 10.29, 23.755], [2.968, 3.851, 17.913], [4.339, 5.037, 23.743], [4.115, 6.218, 19.457], [0.329, 7.961, 16.433], [9.973, 1.66, 18.605], [6.407, 0.184, 16.386], [9.589, 5.086, 21.786], [6.086, 2.558, 21.987], [7.837, 3.673, 22.269], [2.588, 7.812, 21.991], [4.361, 3.778, 20.16], [4.279, 2.372, 18.149], [2.588, 1.088, 23.381], [7.802, 9.217, 20.064], [0.838, 7.478, 23.802], [6.247, 1.336, 18.155], [3.606, 5.743, 11.771], [4.231, 7.245, 13.797], [7.395, 8.889, 11.798], [2.119, 5.154, 13.032], [4.326, 1.155, 19.839], [2.029, 5.667, 15.766], [7.75, 9.186, 16.305], [7.782, 8.837, 13.887], [3.009, 0.064, 16.012], [0.21, 3.198, 15.327], [9.813, 9.012, 14.18], [0.539, 0.183, 15.986], [3.266, 8.994, 13.176], [4.536, 7.775, 18.098], [1.963, 9.019, 14.8], [6.488, 4.373, 14.764], [0.783, 3.692, 13.295]]}, "structure_after_r2SCAN": {"cell_angstrom": [10.5, 10.5, 29.0], "elements": "O Si Si O Si Si O O O O O O O O Si Si O Si O O Si O Si O O O O O O O O O Si Si Si Si O Si O O O O O O O O O Si Si Si O O Si O Si Si Si O O Si O Si O O O O O O O O Si O O O O Hf O Hf Hf O O Hf O O Hf O O O O O O O O O Hf O O O O Hf Hf O Hf Hf Hf O O Hf O Hf O O Hf Hf Hf O Hf O Hf Hf O Hf O O O O O O O O O O O O Hf O O Hf O O Hf Hf O O O Lu O O O O Rb O Lu Lu O O O Lu Lu O Rb Lu", "tags": "001111010100100111101010100001111000001110011111100001000101111000001001212112212111211222221112121212211222212222211212111111122121111222211212111111111111111111", "positions_angstrom": [[3.792, 8.636, 7.584], [7.759, 6.128, 5.851], [9.704, 1.208, 9.386], [5.303, 9.901, 12.099], [10.361, 8.785, 8.774], [2.291, 9.054, 10.543], [2.529, 9.743, 5.655], [4.002, 5.207, 9.752], [0.84, 8.974, 7.458], [9.526, 7.418, 8.821], [9.82, 1.981, 7.987], [0.315, 0.647, 5.967], [0.878, 8.605, 10.014], [5.934, 2.507, 5.561], [5.158, 8.145, 8.325], [5.555, 0.608, 13.222], [5.101, 4.317, 12.23], [3.243, 0.89, 8.958], [2.925, 1.788, 10.276], [5.305, 6.587, 7.943], [8.842, 3.718, 10.78], [7.894, 6.068, 7.462], [5.415, 7.57, 15.067], [7.062, 10.428, 5.515], [5.961, 2.775, 9.98], [6.581, 5.103, 5.403], [7.075, 1.338, 7.713], [5.059, 8.904, 5.278], [7.426, 7.683, 5.442], [6.499, 0.245, 9.96], [3.035, 7.885, 11.334], [1.774, 2.03, 12.687], [6.054, 3.267, 11.529], [0.003, 4.905, 5.99], [1.467, 10.311, 6.74], [2.9, 5.617, 5.784], [6.392, 8.9, 7.583], [5.436, 4.038, 5.868], [5.019, 6.6, 16.304], [6.939, 7.4, 14.565], [5.98, 1.95, 12.518], [0.161, 3.307, 5.837], [8.515, 2.015, 5.664], [5.49, 8.34, 9.928], [2.06, 10.177, 11.752], [7.543, 3.887, 11.744], [0.476, 1.167, 10.38], [0.743, 9.219, 15.259], [6.092, 1.482, 8.996], [7.073, 1.446, 6.094], [10.377, 5.223, 7.589], [4.625, 1.343, 8.292], [3.629, 8.592, 5.948], [8.781, 4.897, 9.656], [6.535, 8.962, 5.944], [9.963, 1.967, 6.367], [4.356, 5.309, 8.208], [8.672, 2.18, 10.184], [9.2, 5.596, 5.269], [1.776, 1.273, 11.32], [3.267, 9.881, 9.577], [6.332, 9.412, 10.837], [9.443, 10.12, 9.032], [1.372, 5.433, 5.316], [4.016, 4.548, 5.197], [2.956, 5.472, 7.41], [5.168, 4.098, 7.484], [2.117, 0.875, 7.814], [10.114, 3.9, 11.69], [3.246, 7.139, 5.376], [9.157, 5.873, 8.442], [4.14, 0.482, 13.982], [4.768, 7.632, 23.753], [1.601, 6.276, 18.826], [1.27, 10.446, 23.708], [6.491, 0.209, 19.716], [4.813, 9.247, 20.074], [1.27, 3.826, 22.218], [4.77, 9.078, 22.231], [9.682, 4.129, 17.823], [6.522, 5.241, 21.736], [3.034, 4.949, 19.497], [9.723, 7.066, 18.828], [2.97, 8.944, 18.031], [4.769, 3.826, 22.22], [8.489, 1.774, 16.446], [6.814, 0.183, 14.218], [6.522, 10.491, 21.746], [1.269, 5.192, 23.693], [8.267, 10.446, 23.707], [8.272, 5.193, 23.693], [3.02, 5.24, 21.737], [8.284, 4.296, 20.017], [1.268, 9.559, 20.028], [3.197, 10.379, 19.551], [8.267, 2.388, 23.749], [6.974, 6.903, 18.57], [8.267, 7.633, 23.752], [5.041, 1.475, 16.306], [6.518, 6.488, 23.323], [8.277, 8.373, 18.077], [4.767, 2.386, 23.751], [1.27, 9.08, 22.233], [10.481, 1.953, 16.516], [8.202, 2.833, 18.439], [3.02, 2.712, 21.936], [10.02, 7.965, 21.941], [8.269, 9.079, 22.232], [10.018, 10.492, 21.751], [6.301, 5.28, 19.557], [6.518, 7.965, 21.94], [3.019, 10.492, 21.749], [10.019, 6.487, 23.323], [10.018, 1.245, 23.332], [3.019, 6.488, 23.323], [6.472, 9.52, 18.059], [10.204, 5.17, 19.398], [1.269, 2.388, 23.748], [9.887, 0.27, 19.714], [6.519, 1.241, 23.33], [9.975, 9.569, 18.17], [1.015, 8.15, 18.318], [5.137, 9.099, 15.829], [3.019, 1.118, 17.971], [1.253, 4.043, 20.12], [8.219, 1.448, 19.986], [6.472, 3.938, 18.077], [10.018, 2.713, 21.938], [4.773, 10.444, 23.705], [3.395, 3.947, 17.856], [4.77, 5.192, 23.693], [4.529, 6.328, 19.358], [0.627, 8.042, 16.409], [10.373, 1.78, 18.559], [6.834, 0.286, 16.32], [10.02, 5.24, 21.736], [6.517, 2.713, 21.937], [8.268, 3.827, 22.219], [3.02, 7.966, 21.941], [4.781, 3.909, 20.124], [4.692, 2.452, 18.074], [3.019, 1.243, 23.331], [8.219, 9.346, 20.024], [1.269, 7.632, 23.752], [6.666, 1.461, 18.109], [3.736, 5.808, 11.738], [4.464, 7.318, 13.77], [7.597, 8.918, 11.672], [2.234, 5.268, 13.006], [4.742, 1.27, 19.78], [2.42, 5.727, 15.686], [8.136, 9.245, 16.232], [8.118, 8.912, 13.733], [3.379, 0.074, 16.007], [0.578, 3.298, 15.334], [10.164, 9.1, 14.113], [0.9, 0.246, 15.946], [3.465, 9.046, 13.093], [4.969, 7.889, 17.989], [2.3, 9.04, 14.824], [6.738, 4.486, 14.586], [0.913, 3.782, 13.244]]}, "run_times": ["melt and quench of 2 cells with the learned potential PET-MAD, 64 runs (162 atoms): 2,003 to 5,338 s each on 4 vCPUs (AMD EPYC, Intel Xeon).", "r²SCAN relaxation, 128 runs (162 atoms): 145 to 901 s each on 16 vCPUs (AMD EPYC, Intel Xeon).", "HSE06 single point, 4 runs (162 atoms): 586 to 920 s each on 16 vCPUs (AMD EPYC, Intel Xeon)."]}